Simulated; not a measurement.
{"series": "On surfaces of AlF₃, TiCl₄ hands one Cl to a metal atom, and leaves with one of the surface's halogen atoms", "what_changes": "the face or the site", "about": "These values are gathered from the members' own records, and the series may have further members that aren't given here. A pair of members is compared in the methods that have both. The methods disagree on it if two put it in opposite orders, each by more than any stated margin, and it's otherwise too close to tell if one is within that margin. Signs are counted likewise. A percentage is null where the mean size is within the margin. Agreement between methods doesn't show that they're right.", "quantities": [{"quantity": "the barrier from the lowest earlier minimum on the surface to the saddle, in eV", "methods_and_checks": ["A model of a step in thermal atomic layer etching. Materials and reagents are varied systematically, so this pair needn't be a known or workable etch. A star marks what is bound to the surface. Each gas is the one written molecule, though some would condense or form dimers, as those of Al and Ga do strongly. Plane-wave PAW DFT on slabs in the DFT code, with no zero-point terms. A learned potential proposed the structures, r²SCAN+rVV10 converged them, and any other method is a single point on those. This sort missed our check against the temperatures at which chlorosilanes begin to exchange Cl for F on fluoride powders, which tests only an order. Over 14 cases, the path's highest point over the free reagent in r²SCAN+rVV10 put 16 of 22 like pairs (73%) in the measured order, where the mark was 75% and chance gives 50%. No other reagent or sort of surface was tested. Si(CH₃)₄, which doesn't react, lay above SiCl₄ on 5 of the 5 fluorides that have both values, where the mark was 5 of 6. No single step's measured barrier was found. RPBE has no dispersion term, so can put a state that dispersion binds, as it does a large adsorbed molecule, far too high. The methods' agreement is therefore also counted without it. A search with twice the effort and another seed led DFT to a highest saddle or a product over 0.1 eV lower in 8 of 28 repeated cases (by up to 1.19 eV), and to another sort of outcome in 3. On bare oxides alone, it found a lower one in 4 of 7. "], "members": [{"member": "amorphous AlF₃", "note": "F* + TiCl₄ → Cl* + TiFCl₃. Ti goes to a terminal F of the same Al atom. In r²SCAN+rVV10 this path's own products lie 0.2 eV above the saddle. Its own record lists a doubt. It counts from the gas bound at another site.", "r²SCAN+rVV10": 0.75, "HSE06-D3(BJ)": 0.78, "rev-vdW-DF2": 0.71, "RPBE": 0.53, "ωB97M-V": 0.7}, {"member": "α-AlF₃(01-12) at its fivefold site", "note": "F* + TiCl₄ → Cl* + TiFCl₃. Ti goes to a terminal F that isn't bonded to that Al atom. The Ti–F bond is already made at the path's start, and its forming may have a barrier. In r²SCAN+rVV10 this path's own products lie 0.6 eV above the saddle. No path was converged up to one of its minima, so a higher saddle may lie there. In r²SCAN+rVV10 another proposed path, which wasn't followed, has a saddle 0.3 eV lower. Once the gas had left, the ligand moved to another atom. Its path's highest saddle is another motion's."}, {"member": "α-AlF₃(01-12) at its sixfold site", "note": "F* + TiCl₄ → Cl* + TiFCl₃. Ti goes to a terminal F of the same Al atom. The Ti–F bond is already made at the path's start, and its forming may have a barrier. In r²SCAN+rVV10 this path's own products lie 0.3 eV above the saddle. In r²SCAN+rVV10 another proposed path, which the kept run didn't follow, has a saddle 0.3 eV lower. Its own record lists a doubt.", "r²SCAN+rVV10": 1.47, "HSE06-D3(BJ)": 1.38, "rev-vdW-DF2": 1.28, "RPBE": 0.92, "ωB97M-V": 1.36}, {"member": "α-AlF₃(01-12) with one added AlF₃ unit", "note": "F* + TiCl₄ → Cl* + TiFCl₃. Ti goes to a terminal F of the same Al atom. The Ti–F bond is already made at the path's start, and its forming may have a barrier. No path was converged up to one of its minima, so a higher saddle may lie there. In r²SCAN+rVV10 another proposed path, which wasn't followed, has a saddle 0.6 eV lower. Its own record lists a doubt. It counts from the gas bound at another site.", "r²SCAN+rVV10": 1.79, "HSE06-D3(BJ)": 1.7, "rev-vdW-DF2": 1.52, "RPBE": 0.65, "ωB97M-V": 1.72}, {"member": "α-AlF₃(11-20)", "note": "F* + TiCl₄ → Cl* + TiFCl₃. Ti goes to a terminal F of the same Al atom. The Ti–F bond is already made at the path's start, and its forming may have a barrier. In r²SCAN+rVV10 this path's own products lie 1.5 eV above the saddle. Its own record lists a doubt. Its saddle is very loose, or another motion's.", "r²SCAN+rVV10": 0.15, "HSE06-D3(BJ)": 0.13, "rev-vdW-DF2": 0.15, "RPBE": 0.12, "ωB97M-V": 0.12}], "agreement": {"margin": 0.03, "all methods but RPBE": {"on_each_member's_sign": {"agree": 4, "disagree": 0}, "on_each_pair's_order": {"agree": 6, "disagree": 0}}, "all methods": {"on_each_member's_sign": {"agree": 4, "disagree": 0}, "on_each_pair's_order": {"agree": 5, "disagree": 1}}, "HSE06-D3(BJ) against r²SCAN+rVV10": {"on_each_member's_sign": {"agree": 4, "disagree": 0}, "on_each_pair's_order": {"agree": 6, "disagree": 0}, "mean_difference": -0.0425, "mean_absolute_difference_as_percent_of_the_mean_size": 5.5, "mean_absolute_difference_in_changes_between_members_as_percent_of_their_mean_size": 7.6}, "rev-vdW-DF2 against r²SCAN+rVV10": {"on_each_member's_sign": {"agree": 4, "disagree": 0}, "on_each_pair's_order": {"agree": 6, "disagree": 0}, "mean_difference": -0.125, "mean_absolute_difference_as_percent_of_the_mean_size": 12.0, "mean_absolute_difference_in_changes_between_members_as_percent_of_their_mean_size": 17.0}, "ωB97M-V against r²SCAN+rVV10": {"on_each_member's_sign": {"agree": 4, "disagree": 0}, "on_each_pair's_order": {"agree": 6, "disagree": 0}, "mean_difference": -0.065, "mean_absolute_difference_as_percent_of_the_mean_size": 6.2, "mean_absolute_difference_in_changes_between_members_as_percent_of_their_mean_size": 4.6}, "RPBE against r²SCAN+rVV10": {"on_each_member's_sign": {"agree": 4, "disagree": 0}, "on_each_pair's_order": {"agree": 5, "disagree": 1}, "mean_difference": -0.485, "mean_absolute_difference_as_percent_of_the_mean_size": 46.6, "mean_absolute_difference_in_changes_between_members_as_percent_of_their_mean_size": 64.9}}}, {"quantity": "the largest rise on the whole way from the reactants to the products, any desorption included, in eV", "methods_and_checks": ["A model of a step in thermal atomic layer etching. Materials and reagents are varied systematically, so this pair needn't be a known or workable etch. A star marks what is bound to the surface. Each gas is the one written molecule, though some would condense or form dimers, as those of Al and Ga do strongly. Plane-wave PAW DFT on slabs in the DFT code, with no zero-point terms. A learned potential proposed the structures, r²SCAN+rVV10 converged them, and any other method is a single point on those. This sort missed our check against the temperatures at which chlorosilanes begin to exchange Cl for F on fluoride powders, which tests only an order. Over 14 cases, the path's highest point over the free reagent in r²SCAN+rVV10 put 16 of 22 like pairs (73%) in the measured order, where the mark was 75% and chance gives 50%. No other reagent or sort of surface was tested. Si(CH₃)₄, which doesn't react, lay above SiCl₄ on 5 of the 5 fluorides that have both values, where the mark was 5 of 6. No single step's measured barrier was found. RPBE has no dispersion term, so can put a state that dispersion binds, as it does a large adsorbed molecule, far too high. The methods' agreement is therefore also counted without it. A search with twice the effort and another seed led DFT to a highest saddle or a product over 0.1 eV lower in 8 of 28 repeated cases (by up to 1.19 eV), and to another sort of outcome in 3. On bare oxides alone, it found a lower one in 4 of 7. "], "members": [{"member": "amorphous AlF₃", "note": "F* + TiCl₄ → Cl* + TiFCl₃. Ti goes to a terminal F of the same Al atom. In r²SCAN+rVV10 this path's own products lie 0.2 eV above the saddle. Its own record lists a doubt.", "r²SCAN+rVV10": 1.13, "HSE06-D3(BJ)": 0.97, "rev-vdW-DF2": 0.77, "RPBE": 0.62, "ωB97M-V": 1.04}, {"member": "α-AlF₃(01-12) at its fivefold site", "note": "F* + TiCl₄ → Cl* + TiFCl₃. Ti goes to a terminal F that isn't bonded to that Al atom. The Ti–F bond is already made at the path's start, and its forming may have a barrier. In r²SCAN+rVV10 this path's own products lie 0.6 eV above the saddle. No path was converged up to one of its minima, so a higher saddle may lie there. In r²SCAN+rVV10 another proposed path, which wasn't followed, has a saddle 0.3 eV lower. Once the gas had left, the ligand moved to another atom. Its own record lists a doubt.", "r²SCAN+rVV10": 1.76, "HSE06-D3(BJ)": 1.6, "rev-vdW-DF2": 1.37, "RPBE": 1.22, "ωB97M-V": 1.62}, {"member": "α-AlF₃(01-12) at its sixfold site", "note": "F* + TiCl₄ → Cl* + TiFCl₃. Ti goes to a terminal F of the same Al atom. The Ti–F bond is already made at the path's start, and its forming may have a barrier. In r²SCAN+rVV10 this path's own products lie 0.3 eV above the saddle. In r²SCAN+rVV10 another proposed path, which the kept run didn't follow, has a saddle 0.3 eV lower. Its own record lists a doubt.", "r²SCAN+rVV10": 1.75, "HSE06-D3(BJ)": 1.6, "rev-vdW-DF2": 1.36, "RPBE": 1.0, "ωB97M-V": 1.62}, {"member": "α-AlF₃(01-12) with one added AlF₃ unit", "note": "F* + TiCl₄ → Cl* + TiFCl₃. Ti goes to a terminal F of the same Al atom. The Ti–F bond is already made at the path's start, and its forming may have a barrier. No path was converged up to one of its minima, so a higher saddle may lie there. In r²SCAN+rVV10 another proposed path, which wasn't followed, has a saddle 0.6 eV lower. Its own record lists a doubt.", "r²SCAN+rVV10": 1.81, "HSE06-D3(BJ)": 1.72, "rev-vdW-DF2": 1.52, "RPBE": 0.69, "ωB97M-V": 1.72}, {"member": "α-AlF₃(11-20)", "note": "F* + TiCl₄ → Cl* + TiFCl₃. Ti goes to a terminal F of the same Al atom. The Ti–F bond is already made at the path's start, and its forming may have a barrier. In r²SCAN+rVV10 this path's own products lie 1.5 eV above the saddle. Its own record lists a doubt.", "r²SCAN+rVV10": 1.9, "HSE06-D3(BJ)": 1.67, "rev-vdW-DF2": 1.42, "RPBE": 0.36, "ωB97M-V": 1.82}], "agreement": {"margin": 0.03, "all methods but RPBE": {"on_each_member's_sign": {"agree": 5, "disagree": 0}, "on_each_pair's_order": {"agree": 8, "disagree": 1, "too_close_to_tell": 1}}, "all methods": {"on_each_member's_sign": {"agree": 5, "disagree": 0}, "on_each_pair's_order": {"agree": 3, "disagree": 6, "too_close_to_tell": 1}}, "HSE06-D3(BJ) against r²SCAN+rVV10": {"on_each_member's_sign": {"agree": 5, "disagree": 0}, "on_each_pair's_order": {"agree": 8, "disagree": 1, "too_close_to_tell": 1}, "mean_difference": -0.158, "mean_absolute_difference_as_percent_of_the_mean_size": 9.5, "mean_absolute_difference_in_changes_between_members_as_percent_of_their_mean_size": 18.1}, "rev-vdW-DF2 against r²SCAN+rVV10": {"on_each_member's_sign": {"agree": 5, "disagree": 0}, "on_each_pair's_order": {"agree": 8, "disagree": 1, "too_close_to_tell": 1}, "mean_difference": -0.382, "mean_absolute_difference_as_percent_of_the_mean_size": 22.9, "mean_absolute_difference_in_changes_between_members_as_percent_of_their_mean_size": 25.6}, "ωB97M-V against r²SCAN+rVV10": {"on_each_member's_sign": {"agree": 5, "disagree": 0}, "on_each_pair's_order": {"agree": 9, "disagree": 0, "too_close_to_tell": 1}, "mean_difference": -0.106, "mean_absolute_difference_as_percent_of_the_mean_size": 6.3, "mean_absolute_difference_in_changes_between_members_as_percent_of_their_mean_size": 10.0}, "RPBE against r²SCAN+rVV10": {"on_each_member's_sign": {"agree": 5, "disagree": 0}, "on_each_pair's_order": {"agree": 3, "disagree": 6, "too_close_to_tell": 1}, "mean_difference": -0.892, "mean_absolute_difference_as_percent_of_the_mean_size": 53.4, "mean_absolute_difference_in_changes_between_members_as_percent_of_their_mean_size": 165.0}}}, {"quantity": "the saddle's energy from the gas, in eV", "methods_and_checks": ["A model of a step in thermal atomic layer etching. Materials and reagents are varied systematically, so this pair needn't be a known or workable etch. A star marks what is bound to the surface. Each gas is the one written molecule, though some would condense or form dimers, as those of Al and Ga do strongly. Plane-wave PAW DFT on slabs in the DFT code, with no zero-point terms. A learned potential proposed the structures, r²SCAN+rVV10 converged them, and any other method is a single point on those. This sort missed our check against the temperatures at which chlorosilanes begin to exchange Cl for F on fluoride powders, which tests only an order. Over 14 cases, the path's highest point over the free reagent in r²SCAN+rVV10 put 16 of 22 like pairs (73%) in the measured order, where the mark was 75% and chance gives 50%. No other reagent or sort of surface was tested. Si(CH₃)₄, which doesn't react, lay above SiCl₄ on 5 of the 5 fluorides that have both values, where the mark was 5 of 6. No single step's measured barrier was found. RPBE has no dispersion term, so can put a state that dispersion binds, as it does a large adsorbed molecule, far too high. The methods' agreement is therefore also counted without it. A search with twice the effort and another seed led DFT to a highest saddle or a product over 0.1 eV lower in 8 of 28 repeated cases (by up to 1.19 eV), and to another sort of outcome in 3. On bare oxides alone, it found a lower one in 4 of 7. "], "members": [{"member": "amorphous AlF₃", "note": "F* + TiCl₄ → Cl* + TiFCl₃. Ti goes to a terminal F of the same Al atom. In r²SCAN+rVV10 this path's own products lie 0.2 eV above the saddle. Its own record lists a doubt.", "r²SCAN+rVV10": -0.07, "HSE06-D3(BJ)": -0.08, "rev-vdW-DF2": 0.06, "RPBE": 0.62, "ωB97M-V": -0.1}, {"member": "α-AlF₃(01-12) at its fivefold site", "note": "F* + TiCl₄ → Cl* + TiFCl₃. Ti goes to a terminal F that isn't bonded to that Al atom. The Ti–F bond is already made at the path's start, and its forming may have a barrier. In r²SCAN+rVV10 this path's own products lie 0.6 eV above the saddle. No path was converged up to one of its minima, so a higher saddle may lie there. In r²SCAN+rVV10 another proposed path, which wasn't followed, has a saddle 0.3 eV lower. Once the gas had left, the ligand moved to another atom. Its path's highest saddle is another motion's."}, {"member": "α-AlF₃(01-12) at its sixfold site", "note": "F* + TiCl₄ → Cl* + TiFCl₃. Ti goes to a terminal F of the same Al atom. The Ti–F bond is already made at the path's start, and its forming may have a barrier. In r²SCAN+rVV10 this path's own products lie 0.3 eV above the saddle. In r²SCAN+rVV10 another proposed path, which the kept run didn't follow, has a saddle 0.3 eV lower. Its own record lists a doubt.", "r²SCAN+rVV10": -0.14, "HSE06-D3(BJ)": -0.11, "rev-vdW-DF2": 0.06, "RPBE": 1.0, "ωB97M-V": -0.19}, {"member": "α-AlF₃(01-12) with one added AlF₃ unit", "note": "F* + TiCl₄ → Cl* + TiFCl₃. Ti goes to a terminal F of the same Al atom. The Ti–F bond is already made at the path's start, and its forming may have a barrier. No path was converged up to one of its minima, so a higher saddle may lie there. In r²SCAN+rVV10 another proposed path, which wasn't followed, has a saddle 0.6 eV lower. Its own record lists a doubt.", "r²SCAN+rVV10": 0.14, "HSE06-D3(BJ)": 0.15, "rev-vdW-DF2": 0.26, "RPBE": 0.69, "ωB97M-V": 0.12}, {"member": "α-AlF₃(11-20)", "note": "F* + TiCl₄ → Cl* + TiFCl₃. Ti goes to a terminal F of the same Al atom. The Ti–F bond is already made at the path's start, and its forming may have a barrier. In r²SCAN+rVV10 this path's own products lie 1.5 eV above the saddle. Its own record lists a doubt. Its saddle is very loose, or another motion's.", "r²SCAN+rVV10": -1.43, "HSE06-D3(BJ)": -1.36, "rev-vdW-DF2": -1.09, "RPBE": -0.12, "ωB97M-V": -1.42}], "agreement": {"margin": 0.03, "all methods but RPBE": {"on_each_member's_sign": {"agree": 2, "disagree": 2}, "on_each_pair's_order": {"agree": 5, "disagree": 0, "too_close_to_tell": 1}}, "all methods": {"on_each_member's_sign": {"agree": 2, "disagree": 2}, "on_each_pair's_order": {"agree": 4, "disagree": 2}}, "HSE06-D3(BJ) against r²SCAN+rVV10": {"on_each_member's_sign": {"agree": 4, "disagree": 0}, "on_each_pair's_order": {"agree": 5, "disagree": 0, "too_close_to_tell": 1}, "mean_difference": 0.025, "mean_absolute_difference_as_percent_of_the_mean_size": 6.7, "mean_absolute_difference_in_changes_between_members_as_percent_of_their_mean_size": 5.4}, "rev-vdW-DF2 against r²SCAN+rVV10": {"on_each_member's_sign": {"agree": 2, "disagree": 2}, "on_each_pair's_order": {"agree": 5, "disagree": 0, "too_close_to_tell": 1}, "mean_difference": 0.197, "mean_absolute_difference_as_percent_of_the_mean_size": 44.4, "mean_absolute_difference_in_changes_between_members_as_percent_of_their_mean_size": 15.3}, "ωB97M-V against r²SCAN+rVV10": {"on_each_member's_sign": {"agree": 4, "disagree": 0}, "on_each_pair's_order": {"agree": 6, "disagree": 0}, "mean_difference": -0.0225, "mean_absolute_difference_as_percent_of_the_mean_size": 6.2, "mean_absolute_difference_in_changes_between_members_as_percent_of_their_mean_size": 4.0}, "RPBE against r²SCAN+rVV10": {"on_each_member's_sign": {"agree": 2, "disagree": 2}, "on_each_pair's_order": {"agree": 4, "disagree": 2}, "mean_difference": 0.922, "mean_absolute_difference_as_percent_of_the_mean_size": 207.3, "mean_absolute_difference_in_changes_between_members_as_percent_of_their_mean_size": 57.1}}}, {"quantity": "the adsorption energy, in eV", "methods_and_checks": ["A model of a step in thermal atomic layer etching. Materials and reagents are varied systematically, so this pair needn't be a known or workable etch. A star marks what is bound to the surface. Each gas is the one written molecule, though some would condense or form dimers, as those of Al and Ga do strongly. Plane-wave PAW DFT on slabs in the DFT code, with no zero-point terms. A learned potential proposed the structures, r²SCAN+rVV10 converged them, and any other method is a single point on those. This sort missed our check against the temperatures at which chlorosilanes begin to exchange Cl for F on fluoride powders, which tests only an order. Over 14 cases, the path's highest point over the free reagent in r²SCAN+rVV10 put 16 of 22 like pairs (73%) in the measured order, where the mark was 75% and chance gives 50%. No other reagent or sort of surface was tested. Si(CH₃)₄, which doesn't react, lay above SiCl₄ on 5 of the 5 fluorides that have both values, where the mark was 5 of 6. No single step's measured barrier was found. RPBE has no dispersion term, so can put a state that dispersion binds, as it does a large adsorbed molecule, far too high. The methods' agreement is therefore also counted without it. A search with twice the effort and another seed led DFT to a highest saddle or a product over 0.1 eV lower in 8 of 28 repeated cases (by up to 1.19 eV), and to another sort of outcome in 3. On bare oxides alone, it found a lower one in 4 of 7. "], "members": [{"member": "amorphous AlF₃", "note": "F* + TiCl₄ → Cl* + TiFCl₃. Its own record lists a doubt.", "r²SCAN+rVV10": -0.82, "HSE06-D3(BJ)": -0.85, "rev-vdW-DF2": -0.65, "RPBE": 0.09, "ωB97M-V": -0.8}, {"member": "α-AlF₃(01-12) at its fivefold site", "note": "F* + TiCl₄ → Cl* + TiFCl₃. The gas is bound as an adduct, by its Ti to the surface's F. Once the gas had left, the ligand moved to another atom. Its own record lists a doubt.", "r²SCAN+rVV10": -1.62, "HSE06-D3(BJ)": -1.49, "rev-vdW-DF2": -1.23, "RPBE": 0.07, "ωB97M-V": -1.55}, {"member": "α-AlF₃(01-12) at its sixfold site", "note": "F* + TiCl₄ → Cl* + TiFCl₃. The gas is bound as an adduct, by its Ti to the surface's F. Its own record lists a doubt.", "r²SCAN+rVV10": -1.62, "HSE06-D3(BJ)": -1.49, "rev-vdW-DF2": -1.22, "RPBE": 0.08, "ωB97M-V": -1.55}, {"member": "α-AlF₃(01-12) with one added AlF₃ unit", "note": "F* + TiCl₄ → Cl* + TiFCl₃. The gas is bound as an adduct, by its Ti to the surface's F. Its own record lists a doubt.", "r²SCAN+rVV10": -1.65, "HSE06-D3(BJ)": -1.55, "rev-vdW-DF2": -1.26, "RPBE": 0.04, "ωB97M-V": -1.6}, {"member": "α-AlF₃(11-20)", "note": "F* + TiCl₄ → Cl* + TiFCl₃. The gas is bound as an adduct, by its Ti to the surface's F. A ligand has all but passed to the surface. Its own record lists a doubt.", "r²SCAN+rVV10": -1.59, "HSE06-D3(BJ)": -1.49, "rev-vdW-DF2": -1.24, "RPBE": -0.24, "ωB97M-V": -1.54}], "agreement": {"margin": 0.03, "all methods but RPBE": {"on_each_member's_sign": {"agree": 5, "disagree": 0}, "on_each_pair's_order": {"agree": 4, "disagree": 0, "too_close_to_tell": 6}}, "all methods": {"on_each_member's_sign": {"agree": 1, "disagree": 4}, "on_each_pair's_order": {"agree": 2, "disagree": 1, "too_close_to_tell": 7}}, "HSE06-D3(BJ) against r²SCAN+rVV10": {"on_each_member's_sign": {"agree": 5, "disagree": 0}, "on_each_pair's_order": {"agree": 5, "disagree": 0, "too_close_to_tell": 5}, "mean_difference": 0.086, "mean_absolute_difference_as_percent_of_the_mean_size": 6.7, "mean_absolute_difference_in_changes_between_members_as_percent_of_their_mean_size": 20.7}, "rev-vdW-DF2 against r²SCAN+rVV10": {"on_each_member's_sign": {"agree": 5, "disagree": 0}, "on_each_pair's_order": {"agree": 4, "disagree": 0, "too_close_to_tell": 6}, "mean_difference": 0.34, "mean_absolute_difference_as_percent_of_the_mean_size": 23.3, "mean_absolute_difference_in_changes_between_members_as_percent_of_their_mean_size": 29.6}, "ωB97M-V against r²SCAN+rVV10": {"on_each_member's_sign": {"agree": 5, "disagree": 0}, "on_each_pair's_order": {"agree": 5, "disagree": 0, "too_close_to_tell": 5}, "mean_difference": 0.052, "mean_absolute_difference_as_percent_of_the_mean_size": 3.6, "mean_absolute_difference_in_changes_between_members_as_percent_of_their_mean_size": 7.1}, "RPBE against r²SCAN+rVV10": {"on_each_member's_sign": {"agree": 1, "disagree": 4}, "on_each_pair's_order": {"agree": 2, "disagree": 1, "too_close_to_tell": 7}, "mean_difference": 1.47, "mean_absolute_difference_as_percent_of_the_mean_size": 100.5, "mean_absolute_difference_in_changes_between_members_as_percent_of_their_mean_size": 113.6}}}, {"quantity": "the reaction energy, in eV", "methods_and_checks": ["A model of a step in thermal atomic layer etching. Materials and reagents are varied systematically, so this pair needn't be a known or workable etch. A star marks what is bound to the surface. Each gas is the one written molecule, though some would condense or form dimers, as those of Al and Ga do strongly. Plane-wave PAW DFT on slabs in the DFT code, with no zero-point terms. A learned potential proposed the structures, r²SCAN+rVV10 converged them, and any other method is a single point on those. This sort missed our check against the temperatures at which chlorosilanes begin to exchange Cl for F on fluoride powders, which tests only an order. Over 14 cases, the path's highest point over the free reagent in r²SCAN+rVV10 put 16 of 22 like pairs (73%) in the measured order, where the mark was 75% and chance gives 50%. No other reagent or sort of surface was tested. Si(CH₃)₄, which doesn't react, lay above SiCl₄ on 5 of the 5 fluorides that have both values, where the mark was 5 of 6. No single step's measured barrier was found. RPBE has no dispersion term, so can put a state that dispersion binds, as it does a large adsorbed molecule, far too high. The methods' agreement is therefore also counted without it. A search with twice the effort and another seed led DFT to a highest saddle or a product over 0.1 eV lower in 8 of 28 repeated cases (by up to 1.19 eV), and to another sort of outcome in 3. On bare oxides alone, it found a lower one in 4 of 7. "], "members": [{"member": "amorphous AlF₃", "note": "F* + TiCl₄ → Cl* + TiFCl₃. Its own record lists a doubt.", "r²SCAN+rVV10": 0.11, "HSE06-D3(BJ)": 0.09, "rev-vdW-DF2": 0.12, "RPBE": 0.08, "ωB97M-V": 0.06}, {"member": "α-AlF₃(01-12) at its fivefold site", "note": "F* + TiCl₄ → Cl* + TiFCl₃. Once the gas had left, the ligand moved to another atom. A first search with the ligand held on the reacting atom put it 0.6 eV higher in r²SCAN+rVV10. Its own record lists a doubt.", "r²SCAN+rVV10": 0.14, "HSE06-D3(BJ)": 0.11, "rev-vdW-DF2": 0.14, "RPBE": 0.17, "ωB97M-V": 0.07}, {"member": "α-AlF₃(01-12) at its sixfold site", "note": "F* + TiCl₄ → Cl* + TiFCl₃. Its own record lists a doubt.", "r²SCAN+rVV10": 0.14, "HSE06-D3(BJ)": 0.11, "rev-vdW-DF2": 0.14, "RPBE": 0.17, "ωB97M-V": 0.07}, {"member": "α-AlF₃(01-12) with one added AlF₃ unit", "note": "F* + TiCl₄ → Cl* + TiFCl₃. Its own record lists a doubt.", "r²SCAN+rVV10": 0.1, "HSE06-D3(BJ)": 0.08, "rev-vdW-DF2": 0.11, "RPBE": 0.05, "ωB97M-V": 0.05}, {"member": "α-AlF₃(11-20)", "note": "F* + TiCl₄ → Cl* + TiFCl₃. Its own record lists a doubt.", "r²SCAN+rVV10": 0.06, "HSE06-D3(BJ)": 0.04, "rev-vdW-DF2": 0.07, "RPBE": 0.12, "ωB97M-V": 0.0}], "agreement": {"margin": 0.03, "all methods but RPBE": {"on_each_member's_sign": {"agree": 4, "disagree": 0, "too_close_to_tell": 1}, "on_each_pair's_order": {"agree": 4, "disagree": 0, "too_close_to_tell": 6}}, "all methods": {"on_each_member's_sign": {"agree": 4, "disagree": 0, "too_close_to_tell": 1}, "on_each_pair's_order": {"agree": 2, "disagree": 2, "too_close_to_tell": 6}}, "HSE06-D3(BJ) against r²SCAN+rVV10": {"on_each_member's_sign": {"agree": 5, "disagree": 0}, "on_each_pair's_order": {"agree": 4, "disagree": 0, "too_close_to_tell": 6}, "mean_difference": -0.024, "mean_absolute_difference_as_percent_of_the_mean_size": 21.8, "mean_absolute_difference_in_changes_between_members_as_percent_of_their_mean_size": 15.0}, "rev-vdW-DF2 against r²SCAN+rVV10": {"on_each_member's_sign": {"agree": 5, "disagree": 0}, "on_each_pair's_order": {"agree": 4, "disagree": 0, "too_close_to_tell": 6}, "mean_difference": 0.006, "mean_absolute_difference_as_percent_of_the_mean_size": 5.5, "mean_absolute_difference_in_changes_between_members_as_percent_of_their_mean_size": 15.0}, "ωB97M-V against r²SCAN+rVV10": {"on_each_member's_sign": {"agree": 4, "disagree": 0, "too_close_to_tell": 1}, "on_each_pair's_order": {"agree": 4, "disagree": 0, "too_close_to_tell": 6}, "mean_difference": -0.06, "mean_absolute_difference_as_percent_of_the_mean_size": 54.5, "mean_absolute_difference_in_changes_between_members_as_percent_of_their_mean_size": 30.0}, "RPBE against r²SCAN+rVV10": {"on_each_member's_sign": {"agree": 5, "disagree": 0}, "on_each_pair's_order": {"agree": 4, "disagree": 2, "too_close_to_tell": 4}, "mean_difference": 0.008, "mean_absolute_difference_as_percent_of_the_mean_size": 36.4, "mean_absolute_difference_in_changes_between_members_as_percent_of_their_mean_size": 140.0}}}]}